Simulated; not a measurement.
{"series": "Core levels after adsorption of PCl3 on Ru(0001)", "what_changes": "how the surface is ended", "about": "These values are gathered from the members' own records, and the series may have further members that aren't given here. A pair of members is compared in the methods that have both. The methods disagree on it if two put it in opposite orders, each by more than any stated margin, and it's otherwise too close to tell if one is within that margin. Signs are counted likewise. A percentage is null where the mean size is within the margin. Agreement between methods doesn't show that they're right.", "quantities": [{"quantity": "P 2p3/2 binding energy from the Fermi level, in eV", "methods_and_checks": ["Plane-wave PAW DFT in VASP 6.6.1, as the difference of total energies with and without a core hole, corrected on a surface for the hole's periodic images. Each functional takes the same structure, which r²SCAN+rVV10 in our DFT code relaxed, mostly from a learned potential's proposal. Each element's binding energies are tied to one measured line, so the functionals' agreement on their size shows little, and it's their changes between members that test them. The runs have a frozen core, and on our test molecules r²SCAN's 2p shifts of Al, Si, P and S were on average 6 to 7% larger than all-electron PySCF's, by up to 0.6 eV, and some metals' were off by as large a share or more. A small shift whose initial- and final-state parts nearly cancel can be off by a larger one. A member with unlike atoms of an element gives the sort that its note names. Unless the quantity names an element, that atom can be of another element from one member to the next, as the one that binds comes first. Outside metals each face has its own zero, its vacuum level, so a change of binding energy between faces includes that of their potentials, and spectra wouldn't show it as it stands. Members can differ in their site and coverage, and their own records have the known errors."], "members": [{"member": "bare Ru(0001)", "note": "2p3/2 of P in PCl3, bonded to 3 Cl, and to Ru of the surface; its sort is unchecked against measurements", "r²SCAN": 131.34, "RPBE": 131.24, "PBEsol": 131.31}, {"member": "Ru(0001), with a full layer of H in fcc hollows", "note": "2p3/2 of P in PCl3, bonded to 3 Cl, and to Ru of the surface; its sort is unchecked against measurements", "r²SCAN": 132.43, "RPBE": 132.25, "PBEsol": 132.26}, {"member": "Ru(0001), with a quarter layer of O in hcp hollows (2×2)", "note": "2p3/2 of P in PCl3, bonded to 3 Cl, and to Ru of the surface; its sort is unchecked against measurements", "r²SCAN": 132.13, "RPBE": 132.0, "PBEsol": 132.01}], "agreement": {"margin": 0.1, "all methods": {"on_each_member's_sign": {"agree": 3, "disagree": 0}, "on_each_pair's_order": {"agree": 3, "disagree": 0}}, "RPBE against r²SCAN": {"on_each_member's_sign": {"agree": 3, "disagree": 0}, "on_each_pair's_order": {"agree": 3, "disagree": 0}, "mean_difference": -0.137, "mean_absolute_difference_as_percent_of_the_mean_size": 0.1, "mean_absolute_difference_in_changes_between_members_as_percent_of_their_mean_size": 7.3}, "PBEsol against r²SCAN": {"on_each_member's_sign": {"agree": 3, "disagree": 0}, "on_each_pair's_order": {"agree": 3, "disagree": 0}, "mean_difference": -0.107, "mean_absolute_difference_as_percent_of_the_mean_size": 0.1, "mean_absolute_difference_in_changes_between_members_as_percent_of_their_mean_size": 12.8}}}, {"quantity": "shift from free PCl3's P bonded to 3 Cl, in eV", "methods_and_checks": ["Plane-wave PAW DFT in VASP 6.6.1, as the difference of total energies with and without a core hole, corrected on a surface for the hole's periodic images. Each functional takes the same structure, which r²SCAN+rVV10 in our DFT code relaxed, mostly from a learned potential's proposal. Each element's binding energies are tied to one measured line, so the functionals' agreement on their size shows little, and it's their changes between members that test them. The runs have a frozen core, and on our test molecules r²SCAN's 2p shifts of Al, Si, P and S were on average 6 to 7% larger than all-electron PySCF's, by up to 0.6 eV, and some metals' were off by as large a share or more. A small shift whose initial- and final-state parts nearly cancel can be off by a larger one. A member with unlike atoms of an element gives the sort that its note names. Unless the quantity names an element, that atom can be of another element from one member to the next, as the one that binds comes first. Outside metals each face has its own zero, its vacuum level, so a change of binding energy between faces includes that of their potentials, and spectra wouldn't show it as it stands. Members can differ in their site and coverage, and their own records have the known errors."], "members": [{"member": "bare Ru(0001)", "note": "2p3/2 of P in PCl3, bonded to 3 Cl, and to Ru of the surface; counted from free PCl3's P bonded to 3 Cl; its sort is unchecked against measurements", "r²SCAN": -3.47, "RPBE": -3.52, "PBEsol": -3.25}, {"member": "Ru(0001), with a full layer of H in fcc hollows", "note": "2p3/2 of P in PCl3, bonded to 3 Cl, and to Ru of the surface; counted from free PCl3's P bonded to 3 Cl; its sort is unchecked against measurements", "r²SCAN": -2.42, "RPBE": -2.55, "PBEsol": -2.45}, {"member": "Ru(0001), with a quarter layer of O in hcp hollows (2×2)", "note": "2p3/2 of P in PCl3, bonded to 3 Cl, and to Ru of the surface; counted from free PCl3's P bonded to 3 Cl; its sort is unchecked against measurements", "r²SCAN": -2.52, "RPBE": -2.62, "PBEsol": -2.42}], "agreement": {"margin": 0.1, "all methods": {"on_each_member's_sign": {"agree": 3, "disagree": 0}, "on_each_pair's_order": {"agree": 2, "disagree": 0, "too_close_to_tell": 1}}, "RPBE against r²SCAN": {"on_each_member's_sign": {"agree": 3, "disagree": 0}, "on_each_pair's_order": {"agree": 2, "disagree": 0, "too_close_to_tell": 1}, "mean_difference": -0.0933, "mean_absolute_difference_as_percent_of_the_mean_size": 3.3, "mean_absolute_difference_in_changes_between_members_as_percent_of_their_mean_size": 7.6}, "PBEsol against r²SCAN": {"on_each_member's_sign": {"agree": 3, "disagree": 0}, "on_each_pair's_order": {"agree": 2, "disagree": 0, "too_close_to_tell": 1}, "mean_difference": 0.0967, "mean_absolute_difference_as_percent_of_the_mean_size": 4.2, "mean_absolute_difference_in_changes_between_members_as_percent_of_their_mean_size": 23.8}}}, {"quantity": "Cl 2p3/2 binding energy from the Fermi level, in eV", "methods_and_checks": ["Plane-wave PAW DFT in VASP 6.6.1, as the difference of total energies with and without a core hole, corrected on a surface for the hole's periodic images. Each functional takes the same structure, which r²SCAN+rVV10 in our DFT code relaxed, mostly from a learned potential's proposal. Each element's binding energies are tied to one measured line, so the functionals' agreement on their size shows little, and it's their changes between members that test them. The runs have a frozen core, and on our test molecules r²SCAN's 2p shifts of Al, Si, P and S were on average 6 to 7% larger than all-electron PySCF's, by up to 0.6 eV, and some metals' were off by as large a share or more. A small shift whose initial- and final-state parts nearly cancel can be off by a larger one. A member with unlike atoms of an element gives the sort that its note names. Unless the quantity names an element, that atom can be of another element from one member to the next, as the one that binds comes first. Outside metals each face has its own zero, its vacuum level, so a change of binding energy between faces includes that of their potentials, and spectra wouldn't show it as it stands. Members can differ in their site and coverage, and their own records have the known errors."], "members": [{"member": "bare Ru(0001)", "note": "2p3/2 of Cl in PCl3, bonded to P, and to Ru of the surface; its sort is unchecked against measurements", "r²SCAN": 198.99, "RPBE": 198.97, "PBEsol": 199.0}, {"member": "Ru(0001), with a full layer of H in fcc hollows", "note": "2p3/2 of Cl in PCl3, bonded to P; its sort is unchecked against measurements", "r²SCAN": 199.4, "RPBE": 199.31, "PBEsol": 199.32}, {"member": "Ru(0001), with a quarter layer of O in hcp hollows (2×2)", "note": "2p3/2 of Cl in PCl3, bonded to P; its sort is unchecked against measurements", "r²SCAN": 199.06, "RPBE": 199.03, "PBEsol": 199.01}], "agreement": {"margin": 0.1, "all methods": {"on_each_member's_sign": {"agree": 3, "disagree": 0}, "on_each_pair's_order": {"agree": 2, "disagree": 0, "too_close_to_tell": 1}}, "RPBE against r²SCAN": {"on_each_member's_sign": {"agree": 3, "disagree": 0}, "on_each_pair's_order": {"agree": 2, "disagree": 0, "too_close_to_tell": 1}, "mean_difference": -0.0467, "mean_absolute_difference_as_percent_of_the_mean_size": 0.0, "mean_absolute_difference_in_changes_between_members_as_percent_of_their_mean_size": 17.1}, "PBEsol against r²SCAN": {"on_each_member's_sign": {"agree": 3, "disagree": 0}, "on_each_pair's_order": {"agree": 2, "disagree": 0, "too_close_to_tell": 1}, "mean_difference": -0.04, "mean_absolute_difference_as_percent_of_the_mean_size": 0.0, "mean_absolute_difference_in_changes_between_members_as_percent_of_their_mean_size": 22.0}}}, {"quantity": "shift from free PCl3's Cl bonded to P, in eV", "methods_and_checks": ["Plane-wave PAW DFT in VASP 6.6.1, as the difference of total energies with and without a core hole, corrected on a surface for the hole's periodic images. Each functional takes the same structure, which r²SCAN+rVV10 in our DFT code relaxed, mostly from a learned potential's proposal. Each element's binding energies are tied to one measured line, so the functionals' agreement on their size shows little, and it's their changes between members that test them. The runs have a frozen core, and on our test molecules r²SCAN's 2p shifts of Al, Si, P and S were on average 6 to 7% larger than all-electron PySCF's, by up to 0.6 eV, and some metals' were off by as large a share or more. A small shift whose initial- and final-state parts nearly cancel can be off by a larger one. A member with unlike atoms of an element gives the sort that its note names. Unless the quantity names an element, that atom can be of another element from one member to the next, as the one that binds comes first. Outside metals each face has its own zero, its vacuum level, so a change of binding energy between faces includes that of their potentials, and spectra wouldn't show it as it stands. Members can differ in their site and coverage, and their own records have the known errors."], "members": [{"member": "bare Ru(0001)", "note": "2p3/2 of Cl in PCl3, bonded to P, and to Ru of the surface; counted from free PCl3's Cl bonded to P; its sort is unchecked against measurements", "r²SCAN": -2.36, "RPBE": -2.46, "PBEsol": -2.21}, {"member": "Ru(0001), with a full layer of H in fcc hollows", "note": "2p3/2 of Cl in PCl3, bonded to P; counted from free PCl3's Cl bonded to P; its sort is unchecked against measurements", "r²SCAN": -1.99, "RPBE": -2.14, "PBEsol": -2.03}, {"member": "Ru(0001), with a quarter layer of O in hcp hollows (2×2)", "note": "2p3/2 of Cl in PCl3, bonded to P; counted from free PCl3's Cl bonded to P; its sort is unchecked against measurements", "r²SCAN": -2.12, "RPBE": -2.25, "PBEsol": -2.07}], "agreement": {"margin": 0.1, "all methods": {"on_each_member's_sign": {"agree": 3, "disagree": 0}, "on_each_pair's_order": {"agree": 2, "disagree": 0, "too_close_to_tell": 1}}, "RPBE against r²SCAN": {"on_each_member's_sign": {"agree": 3, "disagree": 0}, "on_each_pair's_order": {"agree": 3, "disagree": 0}, "mean_difference": -0.127, "mean_absolute_difference_as_percent_of_the_mean_size": 5.9, "mean_absolute_difference_in_changes_between_members_as_percent_of_their_mean_size": 13.5}, "PBEsol against r²SCAN": {"on_each_member's_sign": {"agree": 3, "disagree": 0}, "on_each_pair's_order": {"agree": 2, "disagree": 0, "too_close_to_tell": 1}, "mean_difference": 0.0533, "mean_absolute_difference_as_percent_of_the_mean_size": 3.7, "mean_absolute_difference_in_changes_between_members_as_percent_of_their_mean_size": 51.4}}}, {"quantity": "shift from the substrate's own line, of a surface atom that the species has changed, in eV", "methods_and_checks": ["Plane-wave PAW DFT in VASP 6.6.1, as the difference of total energies with and without a core hole, corrected on a surface for the hole's periodic images. Each functional takes the same structure, which r²SCAN+rVV10 in our DFT code relaxed, mostly from a learned potential's proposal. Each element's binding energies are tied to one measured line, so the functionals' agreement on their size shows little, and it's their changes between members that test them. The runs have a frozen core, and on our test molecules r²SCAN's 2p shifts of Al, Si, P and S were on average 6 to 7% larger than all-electron PySCF's, by up to 0.6 eV, and some metals' were off by as large a share or more. A small shift whose initial- and final-state parts nearly cancel can be off by a larger one. A member with unlike atoms of an element gives the sort that its note names. Unless the quantity names an element, that atom can be of another element from one member to the next, as the one that binds comes first. Outside metals each face has its own zero, its vacuum level, so a change of binding energy between faces includes that of their potentials, and spectra wouldn't show it as it stands. Members can differ in their site and coverage, and their own records have the known errors."], "members": [{"member": "bare Ru(0001)", "note": "3d5/2 of surface Ru bonded to 9 Ru, and to P of the species; its sort is unchecked against measurements", "r²SCAN": -0.17, "RPBE": -0.19, "PBEsol": -0.2}, {"member": "Ru(0001), with a full layer of H in fcc hollows", "note": "3d5/2 of surface Ru bonded to 3 H and 9 Ru, and to P of the species; its sort is unchecked against measurements", "r²SCAN": 0.03, "RPBE": 0.01, "PBEsol": -0.03}, {"member": "Ru(0001), with a quarter layer of O in hcp hollows (2×2)", "note": "3d5/2 of surface Ru bonded to 9 Ru, and to P of the species; its sort is unchecked against measurements", "r²SCAN": -0.39, "RPBE": -0.37, "PBEsol": -0.38}], "agreement": {"margin": 0.1, "all methods": {"on_each_member's_sign": {"agree": 2, "disagree": 0, "too_close_to_tell": 1}, "on_each_pair's_order": {"agree": 3, "disagree": 0}}, "RPBE against r²SCAN": {"on_each_member's_sign": {"agree": 2, "disagree": 0, "too_close_to_tell": 1}, "on_each_pair's_order": {"agree": 3, "disagree": 0}, "mean_difference": -0.00667, "mean_absolute_difference_as_percent_of_the_mean_size": 10.2, "mean_absolute_difference_in_changes_between_members_as_percent_of_their_mean_size": 9.5}, "PBEsol against r²SCAN": {"on_each_member's_sign": {"agree": 2, "disagree": 0, "too_close_to_tell": 1}, "on_each_pair's_order": {"agree": 3, "disagree": 0}, "mean_difference": -0.0267, "mean_absolute_difference_as_percent_of_the_mean_size": 16.9, "mean_absolute_difference_in_changes_between_members_as_percent_of_their_mean_size": 16.7}}}]}